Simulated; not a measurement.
{"formula": "Tb2MnGa6", "space_group": "Fm-3m", "property": "relaxed structure and formation energy", "method": {"name": "r²SCAN", "program": "our DFT code", "known_error": "On magnetic metals in our tests, it missed measured formation enthalpies by 0.08 eV per atom and volumes by 2% on average. Its competing phases and elements may have used one too. Put on one zero, their energies agreed within 0.13 meV per atom in nine of ten, but about one magnetic run in fifty ended in another state."}, "notes": ["A learned potential took the relaxation's first steps, and DFT finished it. No distortion of lower symmetry was looked for, except any that an order of spins or orbitals brings, so the crystal may be unstable against one.", "The hull is built from a list of measured and predicted phases of these elements, in the same method. Most of those were relaxed by a learned potential and then loosely by DFT, which in a few left the potential's cell as it was.", "The states at the Fermi level are averaged over about 0.1 eV.", "Our list of phases has no other structure of this formula, so none was compared.", "Tb is calculated as trivalent, with its 4f electrons held in the core, so their moment and levels are left out. Its PAW file is pslibrary's, regenerated with an added f projector that was set by agreement with VASP.", "r²SCAN can give a metal moments that are too large, or that the real one lacks, and can choose the wrong order."], "values": {"formation_energy_eV_per_atom": -0.6, "energy_above_hull_meV_per_atom": 0, "band_gap_eV": 0.0, "states_at_fermi_level_per_eV_per_atom": 0.24, "unenhanced_sommerfeld_coefficient_mJ_per_K2_per_mol_of_atoms": 0.57, "density_g_per_cm3": 7.92, "volume_Å3_per_atom": 18.42, "magnetic_order_without_4f_moments": "ferromagnetic", "kind_of_order_is_decided_in_this_method": true, "net_moment_without_4f_moments_μB_per_formula_unit": 2.58, "dimensions_of_bonding": 3, "is_polar": false, "nearest_neighbours_Å": {"Mn–Ga": 2.47, "Tb–Ga": 3.1}, "neighbours": {"Tb": "12 Ga at 3.10 Å [cuboctahedron]", "Mn": "6 Ga at 2.47 Å [octahedron]", "Ga": "1 Mn at 2.47 Å, 4 Ga at 2.67 Å and 4 Tb at 3.10 Å"}, "shortest_distances_of_other_pairs_Å": {"Tb–Mn": 3.78}, "lowest_mixture_of_other_formulas": [{"formula": "TbGa2", "space_group": "P6/mmm", "share_of_atoms": 0.667, "formation_energy_eV_per_atom": -0.779, "structure_is_from": "the Materials Project"}, {"formula": "MnGa4", "space_group": "Im-3m", "share_of_atoms": 0.185, "formation_energy_eV_per_atom": -0.14, "structure_is_from": "the Materials Project"}, {"formula": "MnGa", "space_group": "P4/mmm", "share_of_atoms": 0.148, "formation_energy_eV_per_atom": -0.236, "structure_is_from": "the Materials Project"}], "energy_above_that_mixture_meV_per_atom": -20}, "structure": {"cell": {"a": 8.72}, "sites": [["Tb", "8c", 0.25, 0.25, 0.25], ["Mn", "4a", 0, 0, 0], ["Ga", "24e", 0.2833, 0, 0]], "relaxed_in": "r²SCAN", "before_relaxation": {"source": "a calculated one from the Materials Project", "space_group": "Fm-3m", "cell": {"a": 8.718}, "sites": [["Tb", "8c", 0.25, 0.25, 0.25], ["Mn", "4a", 0, 0, 0], ["Ga", "24e", 0.283, 0, 0]]}}, "notes_on_the_results": {"notes": ["The formation energy is relative to hcp Tb (with weak ferromagnetic 5d moments in r²SCAN; another order or stacking of that metal may lie slightly lower), antiferromagnetic δ-Mn (lower in r²SCAN than its usual form) and α-Ga.", "The relaxed crystal is itself among the listed phases, one from the Materials Project, and the Materials Project or the COD lists a sample in its space group.", "Formation energies here have false steps from one lanthanide to the next. The energy above the hull mostly cancels these steps. These calculations overstate the lanthanides' contraction. In our r²SCAN tests against measured cells, insulators' volumes were typically 2% too large with Pr or Nd and 1 to 2% too small with Dy to Tm, against 0.5% too large with Y, La or Lu.", "Its electrons could fill whole bands, but these overlap the next by at least 1.95 eV."]}, "run_times": {"relaxation_and_ground_state": ["The learned potential PET-OMat, first guess at the structure, which DFT may not use (9 atoms): 9 s on 4 vCPUs (AMD EPYC).", "Our DFT code, r²SCAN single point, 6 runs (9 atoms): from 6 s (4×4×4 k-mesh, spin-polarised) to 12 s (8×8×8 k-mesh, spin-polarised) on 4 vCPUs (AMD EPYC), summing to 50 s.", "Our DFT code, r²SCAN single point, 5 runs (spin-polarised): from 11 s (18 atoms, 216 k-points, light settings) to 24 s (36 atoms, 128 k-points, light settings) on 16 vCPUs (AMD EPYC), summing to 82 s.", "Our DFT code, r²SCAN relaxation, 3 runs (spin-polarised): from 6 s (9 atoms, 6×6×6 k-mesh, 4 steps) to 33 s (36 atoms, 100 k-points, 4 steps) on 16 vCPUs (AMD EPYC), summing to 51 s.", "Our DFT code, r²SCAN single point with band energies (9 atoms, 8×8×8 k-mesh, bands at 68 k-points, spin-polarised): 8 s on 16 vCPUs (AMD EPYC).", "Together these used 42 vCPU-minutes."]}}